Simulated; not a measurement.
{"property": "capture of carriers at a defect's level", "host": "zinc-blende CdTe", "formula": "CdTe", "space_group": "F-43m", "defect": "a vacancy of Cd", "symbol": "v_Cd", "level": "(0/-1)", "series": ["Capture at the levels of v_Cd in zinc-blende CdTe", "Capture at the (0/-1) level of v_Cd in zinc-blende CdTe, alone and with a neighbouring defect", "Capture at the (0/-1) level of defects on a site of Cd in zinc-blende CdTe", "Capture at the (0/-1) level of a vacancy on a cation's site, in several hosts"], "method": "Every value is calculated by DFT, and not measured, in our plane-wave PAW DFT code. Each is under its method's name: the screened hybrid HSE06; DD-r²SCAN, which is r²SCAN with a share of 1/ε∞ = 0.133 of unscreened exact exchange; the middle-range hybrid HISS; or plain r²SCAN, whose gap is too narrow. The cell has 216 sites, on r²SCAN's lattice, with one mean-value k-point and smooth cutoffs centred on 330 eV (HSE06 and HISS) and 540 eV (DD-r²SCAN and r²SCAN). The defect's runs and the band edges take large frozen cores for Cd and Te. Each charge's start came from a search of many sites, shapes and spins in r²SCAN and HSE06, on an earlier build. HSE06 relaxed those starts. To find two states that a downhill path joins, one charge's structure is then given the other charge and relaxed. Each method relaxed both states at those spins, and followed each along the line through the minima, with closed shells kept unpolarised. Lower electronic states were searched for at both minima's structures, and not at the other points. The points take a looser SCF tolerance than the default, which moved a test's energy by under 0.2 meV. Where the carrier leaves its orbital on the defect, the difference of the two curves is extended as a straight line. Levels have Kumagai and Oba's correction (Phys. Rev. B 89, 195205), and count from that method's own band edges. The ions beyond the cell are added, as a second vibration that a point charge displaces, to the relaxation energies, Huang–Rhys factors, light, barriers and cross-sections. Cross-sections follow Alkauskas, Yan and Van de Walle (Phys. Rev. B 90, 075202), on each method's anharmonic curves. All take HSE06's electron–phonon coupling with the bands within 26 meV of the edge, uncorrected for the cell's charge, and a point charge's Sommerfeld factor at HSE06's harmonic mean mass. That analysis is by our own code. There is no spin–orbit coupling, dispersion term, vibrational entropy or narrowing of the gap by vibrations.", "lab_check": {"result": "This kind missed most of the marks that were set before it was compared with measurements. Only its levels passed. The figures are HSE06's, mostly for Si, Ge and GaN, and no gate oxide or silicon nitride was checked.", "levels": "Passed in HSE06 and DD-r²SCAN, and missed in the other two. 55 of 57 were found, and missed by 0.13 eV on average (10% of the gap), and by up to 0.67. DD-r²SCAN's missed by 0.13, HISS's by 0.18 and r²SCAN's by 0.28. Differences within a host missed by 0.14 eV, which is 90% of their mean size, though those over 0.2 eV had the right sign in 93% of pairs. The only three in oxides (Ga₂O₃ and ZnO) were all about 0.4 eV too shallow (34 to 71% of their depth). HSE06's gaps of GaN and AlN are 8% too narrow, and the other hybrids' 5 to 16% too wide. Oxides' gaps may be further off.", "relaxation_energies": "Missed. 20 were too large by 0.17 eV on average (53% of the measured mean), as an offset and not a factor, and the other hybrids' were larger still. In GaN about 0.07 eV of that comes from how the measured ones are defined. Changes within a host were good to 28%, and those over 0.1 eV had the right sign in 96% of pairs. Ten phonon energies were 37% too low, largely as they leave out the ions beyond the cell.", "light": "Missed. All 16 energies were too low, by 0.45 eV on average (17%; DD-r²SCAN's missed by 12% and HISS's by 11%) and by up to 1.3 in ZnO, though changes over 0.2 eV within a host all had the right sign. Ten widths in GaN were within 11% on average, but their order was unreliable.", "cross_sections": "Missed badly. 30 of 44 got a value. The 16 that release under three times their relaxation energy were off by a median factor of 10, and by up to 10⁵. The other 14 were off by a median factor of about 6,000, and by up to 10¹⁰ or more, nearly all too low, as were all 7 at attractive centres.", "barriers": "Missed. The cross-sections' own had a value for only 11, which missed by 0.02 eV on average, or as much as their size. Of the 16 classical barriers on the curves, 8 were under 0.1 eV, and the rest were 0.12 to 2.3 eV. So a high barrier or a small cross-section here doesn't show that the real capture is slow."}, "known_error": "A random sample, of 69 levels of 25 defects, was repeated in HSE06 in a cell about twice as large, at one k-point. In gaps over 2 eV the levels moved by 0.3% of the gap on average, the relaxation energies by 1.5% of their mean and the barriers by 5% of theirs. In narrower gaps those were 1.3%, 7% and 27%, the last mostly in a few cases. Cross-sections typically moved under twofold, but at worst by over 10⁵ (in Ge). By the later, fuller set of those repeats, about one in nine distances between the minima, and one in seven Huang–Rhys factors, moved by 10% or more. Searching 26 crossings in all coordinates changed their barriers by about 20% of their mean, and lowered 5 by over 0.1 eV. In a small cell, VASP's HSE06 repeated 172 sums of the two relaxation energies to 0.3% of their mean in the wider gaps, and to 0.5% in the narrower. In one more it ended in another electronic state, and was 55% higher. A barrier that rests on an extended curve is rough. Searching 61 defects again, with three times the random moves, found a lower state at 7 of their 183 stable charges (4%).", "definitions": "Q is the mass-weighted distance along the straight line from the higher charge's minimum (x = 0) to the lower's (x = 1). A charge's relaxation energy is its energy at the other's structure above its own minimum. Its phonon energy is from the cell's curvature along Q about that minimum, and its Huang–Rhys factor counts the phonons in its relaxation. A barrier on the curves is the least classical energy at which the two states meet, with the carrier at its band's edge. Tunnelling or a crossing off the line can make a real activation energy far lower, and a repulsive centre's field adds to it. Marcus's is (released − λ)²/4λ, for the mean relaxation energy λ, where the two are within twofold. A capture is inverted if it releases more than the final charge's relaxation energy. Light's energies are vertical ones, between the level and that band's edge. They're given where they lie in the gap and both charges keep the carrier on the defect, and don't show that it glows. A width is at half height, for a Gaussian. It takes one vibration along the line for all those in the cell, and so is narrower than they would give wherever soft and stiff ones both take part. A cross-section is for direct capture by many phonons alone, into one final structure, and is the coefficient over √(3kT/m), with the density-of-states mass. It leaves out capture through excited or hydrogen-like states, other vibrations, Auger capture and light, so a real one can be far larger. The carrier is taken to be in its band, though many oxides trap holes by themselves. A host's atom between the sites, with an empty site beside it, has sometimes just swung aside by about 1 Å, with its bonds whole. A small v is a vacancy.", "notes_with_values_in_HSE06_unless_they_name_another_method": ["Some of these results are doubtful; see the notes after them."], "band_gap_eV": {"HSE06": 1.51, "DD-r²SCAN": 1.8, "HISS": 1.85, "r²SCAN": 1.17}, "level_above_valence_band_eV": {"HSE06": 0.65, "DD-r²SCAN": 0.6, "HISS": 0.77, "r²SCAN": 0.12}, "distance_between_the_minima_u½Å": {"HSE06": 19.38, "DD-r²SCAN": 19.71, "HISS": 20.53, "r²SCAN": 18.66}, "longest_move_of_an_atom_Å": {"HSE06": 0.95, "DD-r²SCAN": 0.98, "HISS": 1.12, "r²SCAN": 0.77}, "part_of_each_relaxation_energy_from_ions_beyond_the_cell_eV": 0.04, "states": [{"charge": 0, "net_spin_μB": 0, "structure_in_HSE06": "A 4-fold site of Cd is empty. Of the host's other atoms, these have drawn together: Te–Te from 4.64 to 2.78 Å. Of the host's other atoms, these have drawn apart: Cd–Te from 2.84 to 4.28 Å and Cd–Te from 2.84 to 4.28 Å.", "relaxation_is_a_rough_one_from_an_extended_curve_in": "HSE06, DD-r²SCAN and r²SCAN", "relaxation_energy_eV": {"HSE06": 0.97, "DD-r²SCAN": 1.01, "HISS": 1.0, "r²SCAN": 0.87}, "phonon_energy_meV": {"HSE06": 16, "DD-r²SCAN": 16, "HISS": 18, "r²SCAN": 13}, "Huang_Rhys_factor": {"HSE06": 61.0, "DD-r²SCAN": 64.0, "HISS": 55.0, "r²SCAN": 66.0}}, {"charge": -1, "net_spin_μB": 1, "structure_in_HSE06": "A 4-fold site of Cd is empty.", "relaxation_is_a_rough_one_from_an_extended_curve_in": "HSE06", "relaxation_energy_eV": {"HSE06": 1.43, "DD-r²SCAN": 1.54, "HISS": 1.57, "r²SCAN": 1.54}, "phonon_energy_meV": {"HSE06": 14, "DD-r²SCAN": 14, "HISS": 14, "r²SCAN": 15}, "Huang_Rhys_factor": {"HSE06": 100.0, "DD-r²SCAN": 110.0, "HISS": 110.0, "r²SCAN": 100.0}}], "electron_capture": {"reaction": "v_Cd(0) + e⁻ → v_Cd(-1)", "centre": "neutral", "energy_released_eV": {"HSE06": 0.87, "DD-r²SCAN": 1.2, "HISS": 1.08, "r²SCAN": 1.05}, "barrier_on_the_curves_eV": {"HSE06": 0.13, "DD-r²SCAN": 0.05, "HISS": 0.1, "r²SCAN": 0.09}, "Marcus's_barrier_eV": {"HSE06": 0.02, "DD-r²SCAN": 0.0, "HISS": 0.01, "r²SCAN": 0.01}, "no_cross_section": "No usable electron–phonon coupling was obtained."}, "hole_capture": {"reaction": "v_Cd(-1) + h⁺ → v_Cd(0)", "centre": "attractive", "energy_released_eV": {"HSE06": 0.65, "DD-r²SCAN": 0.6, "HISS": 0.77, "r²SCAN": 0.12}, "barrier_rests_on_an_extended_curve_in": "HSE06, DD-r²SCAN, HISS and r²SCAN", "barrier_on_the_curves_eV": {"HSE06": 0.24, "DD-r²SCAN": 0.26, "HISS": 0.4, "r²SCAN": 0.43}, "Marcus's_barrier_eV": {"HSE06": 0.06, "DD-r²SCAN": 0.09, "HISS": 0.05, "r²SCAN": 0.24}, "no_cross_section": "No usable electron–phonon coupling was obtained."}, "agreement_between_methods": {"the_level_lies": {"in the gap's lower half": "HSE06, DD-r²SCAN, HISS and r²SCAN"}, "the_lower_barrier_on_the_curves_is": {"the electron's": "HSE06, DD-r²SCAN, HISS and r²SCAN"}, "the_electron's_capture_is": {"not inverted": "HSE06, DD-r²SCAN, HISS and r²SCAN"}, "the_hole's_capture_is": {"not inverted": "HSE06, DD-r²SCAN, HISS and r²SCAN"}, "range_of_λ_among_the_hybrids_as_percent_of_its_mean": 7}, "atoms_in_HSE06": {"orbital_that_takes_the_carrier": "By Löwdin's projections at x = 0.5 and one k-point, which can make like atoms differ, it has 37% on Te2 (mostly p) and 32% on Te1 (mostly p), and 8% on the half of the atoms that is furthest from the defect.", "bonds_and_near_distances_that_change_most_Å_from_0_to_-1": ["Te1–Te2 2.779 → 4.387", "Cd3–Te1 4.278 → 2.801", "Cd2–Te2 4.277 → 2.864", "Te3–Te2 4.094 → 4.386", "Te4–Te2 4.102 → 4.383", "Cd3–Te5 2.757 → 2.870", "Cd3–Te6 2.756 → 2.868", "Cd1–Te1 2.881 → 2.778", "Te4–Te1 4.102 → 4.190"], "shortest_distances_between_a_vacancy's_neighbours_Å": ["Te–Te 2.78 → 4.39 (4.64 in the perfect crystal)", "Te–Te 4.09 → 4.18 (4.64 in the perfect crystal)", "Te–Te 4.10 → 4.19 (4.64 in the perfect crystal)", "Te–Te 4.22 → 4.18 (4.64 in the perfect crystal)", "Te–Te 4.09 → 4.39 (4.64 in the perfect crystal)", "Te–Te 4.10 → 4.38 (4.64 in the perfect crystal)"], "columns": "atom | place at x = 0, in Å from the defect's middle | move to x = 1, in Å | moments at x = 0 and 1, in μB | Bader charges likewise", "nearest_atoms": ["Te1 | 0.98 -1.72 -0.98 | 0.47 0.20 -0.47 | 0.00 0.04 | -0.30 -0.56", "Te2 | -0.98 -1.72 0.98 | -0.66 0.07 0.67 | 0.00 0.58 | -0.30 -0.38", "Te3 | -1.49 1.51 -1.49 | -0.01 -0.06 0.04 | 0.00 0.03 | -0.56 -0.56", "Te4 | 1.49 1.51 1.49 | -0.05 -0.06 0.02 | 0.00 0.04 | -0.56 -0.56", "Cd1 | -0.11 -3.32 -3.11 | 0.22 0.14 -0.11 | 0.00 0.00 | 0.61 0.61", "Cd2 | -3.60 0.42 3.60 | 0.34 -0.33 -0.34 | 0.00 0.01 | 0.61 0.62", "Cd3 | 3.60 0.42 -3.60 | -0.45 -0.51 0.44 | 0.00 0.01 | 0.61 0.62", "Te5 | 4.93 1.70 -1.55 | -0.06 -0.08 -0.07 | 0.00 0.01 | -0.61 -0.63", "Te6 | 1.55 1.70 -4.93 | 0.07 -0.08 0.06 | 0.00 0.01 | -0.61 -0.63"]}, "curves_in_HSE06": {"columns": "x | Q in u½Å | the cell's energy in eV above its own minimum, of v_Cd(0) | of v_Cd(-1). Brackets mark a point that the curve leaves out, as one charge's electrons are changing their state there or before it, and a dash one that wasn't obtained.", "points": ["-0.35 | -6.82 | 2.672 | –", "-0.28 | -5.48 | 1.458 | –", "-0.20 | -3.96 | 0.634 | –", "-0.15 | -2.83 | 0.284 | (1.694)", "0.00 | 0.00 | 0.000 | (1.389)", "0.12 | 2.42 | 0.117 | 0.997", "0.25 | 4.84 | 0.362 | 0.760", "0.38 | 7.27 | 0.620 | 0.611", "0.50 | 9.69 | 0.813 | 0.496", "0.62 | 12.11 | 0.889 | 0.377", "0.75 | 14.53 | (0.844) | 0.235", "0.88 | 16.96 | (0.734) | 0.083", "1.00 | 19.38 | (0.666) | 0.000", "1.18 | 22.85 | (1.016) | 0.354", "1.23 | 23.75 | (1.280) | 0.620", "1.31 | 25.44 | (2.110) | 1.452", "1.39 | 26.91 | (3.329) | 2.673"]}, "host_crystal": {"primitive_cell_Å": ["3.2787 -3.2787 0.0000", "-3.2787 0.0000 -3.2787", "3.2787 3.2787 0.0000"], "supercell_matrix": [[-3, -6, -3], [-3, 0, 3], [-3, 0, -3]], "nearest_image_Å": 19.7, "means_over_directions_in_r²SCAN": {"optical_permittivity": 7.52, "static_permittivity": 10.7, "mean_longitudinal_optical_phonon_meV": 20}, "masses_of_one_band_and_valley_in_HSE06": {"electron": {"density_of_states": 0.097, "harmonic_mean": 0.097}, "hole": {"density_of_states": 0.79, "harmonic_mean": 0.22}}}, "notes_on_the_results": {"notes_with_values_in_HSE06_unless_they_name_another_method": ["In r²SCAN the search's lowest v_Cd(0) had a net spin of 2 μB, but that method's values here are at HSE06's spin.", "At the other charge's structure v_Cd(0) has a lower electronic state than the one whose values are given: by 0.33 eV in HISS (net spin 2 μB).", "v_Cd(-1) is never the lowest charge (a negative U), by at least 0.11 eV: 0 and -2 are equal at 0.54 eV from the valence band's edge.", "In HSE06, DD-r²SCAN and r²SCAN an atom moves by over 0.6 Å, so one straight vibration describes the change only roughly.", "In HISS the relaxation energy of v_Cd(0) is from a calculated point that the curves leave out, where the carrier has partly spread. The extended curve passes above it, at 1.33 eV, since the spreading lowers that point and the extension can overshoot, so the hole's barrier is rough.", "In HISS a curve has a hump between the minima, so the straight line is a poor path, and its barriers, phonon energies and cross-sections may be far off."]}, "run_times": ["HSE06 relaxation and search for lower electronic states in our DFT code, 3 runs (215 atoms): 40 to 94 s each on one H100.", "HSE06 in our DFT code: both charges' relaxations, the points of both curves, and the searches for lower electronic states (215 atoms): 526 s on one H100.", "HSE06 relaxation of the perfect supercell, and band edges in the primitive cell, in our DFT code (216 atoms): 21 s on one H100.", "HSE06 electron–phonon couplings with the band edges in our DFT code (215 atoms): 330 s on one H100.", "DD-r²SCAN in our DFT code: both charges' relaxations, the points of both curves, and the searches for lower electronic states (215 atoms): 1,309 s on one H100.", "DD-r²SCAN relaxation of the perfect supercell, and band edges in the primitive cell, in our DFT code (216 atoms): 25 s on one H100.", "HISS in our DFT code: both charges' relaxations, the points of both curves, and the searches for lower electronic states (215 atoms): 586 s on one H100.", "HISS relaxation of the perfect supercell, and band edges in the primitive cell, in our DFT code (216 atoms): 27 s on one H100.", "r²SCAN in our DFT code: both charges' relaxations, the points of both curves, and the searches for lower electronic states (215 atoms): 5,016 s on 32 vCPUs (AMD EPYC).", "r²SCAN relaxation of the perfect supercell, and band edges in the primitive cell, in our DFT code (216 atoms): 107 s on 32 vCPUs (Intel Xeon)."]}